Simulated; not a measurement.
{"formula": "CuO", "space_group": "P4_2/mmc", "property": "the optical frequencies, with the atoms that move in each", "method": {"name": "lattice dynamics at Γ, starting from the crystal as relaxed in PBEsol", "program": "our DFT code", "run_in": "PBEsol", "as_run": ["Our DFT code calculated the vibrations at Γ by perturbation theory in PBEsol, for the relaxed crystal."], "in_general": "The harmonic frequencies at the zone centre of the primitive cell are calculated in the ground state's own method and magnetic order, for a metal or an insulator. They leave out the longitudinal shift, anharmonicity and the rest of the zone, so they can't show that a crystal is stable. Against 15 or more crystals' measurements, r²SCAN's and HSE06's highest frequency was typically 2 or 3% off, more if soft. Our DFT code gives the force constants, or VASP the forces on displaced atoms, from which our own scripts take them. The scripts impose the crystal's symmetry and the acoustic sum rule, and find the modes."}, "notes": ["Our DFT code calculated the vibrations at Γ by perturbation theory in PBEsol, for the relaxed crystal."], "values": {"lowest_optical_vibration_at_Γ_in_cm⁻¹": 176, "highest_vibration_at_Γ_without_the_longitudinal_shift_in_cm⁻¹": 541}, "structure": {"cell": {"a": 2.895, "c": 5.091}, "sites": [["Cu", "2c", 0, 0.5, 0], ["O", "2e", 0, 0, 0.25]], "relaxed_in": "PBEsol", "starting_structure": "a measured one from the Crystallography Open Database"}, "notes_on_the_results": {"notes": ["Optical vibrations at Γ in cm⁻¹, each with the element that has the largest share of its kinetic energy: 176 (×2, 94% Cu), 293 (100% Cu), 309 (×2, 100% O), 479 (×2, 74% O), 516 (80% O), 541 (100% O).", "Each element's frequency in cm⁻¹, if one of its atoms moved in every primitive cell, all in step, with the other atoms held, as a root mean square over sites and directions: Cu 230 and O 416. That leaves out the forces between an atom and its own copies, the nearest 2.9 Å away, so an atom that moved alone could be far faster. The root mean square of all the frequencies at Γ, with the three acoustic ones as zero, is 336 cm⁻¹."]}, "run_times": {"this_calculation": ["Our DFT code, PBEsol DFPT Γ-point phonons with their ground state (4 atoms, 4,608 k-points): 1.7 min on 16 vCPUs (AMD EPYC)."]}}